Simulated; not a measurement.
{"formula": "C10H8B2N4F4", "space_group": "C2/m", "property": "refractive index and optical absorption", "method": {"name": "r²SCAN+rVV10 by independent particles, moved to HSE06's gap, without excitons, local fields, phonons or spin–orbit coupling", "program": "dft", "known_error": "In our tests on three crystals of molecules or rare-gas atoms the refractive index was 6 to 9% too high, partly because their relaxed cells are denser than the measured ones."}, "notes": ["Local fields, which are strong in a molecule or a molecular ion, would lower the index most along its bonds, and can halve the birefringence.", "The onsets rest on HSE06's gap, which is too narrow in such crystals, and leave out excitons, which lower a real edge and so take back much of that error, or reverse it. In our two tests, that gap lay 0.3 and 0.4 eV above the measured edge of absorption.", "Coordinates of k are in the reciprocal axes of the conventional cell."], "caution": "The crystal's structure or ground state is in some doubt; see the notes after the results.", "values": {"refractive_index_at_long_wavelengths": 1.96, "electronic_permittivity": 3.84, "refractive_index_at_589_nm": 2.39, "refractive_index_at_589_nm_by_polarisation": {"along b": 1.61, "along c": 1.87, "perpendicular to the bc plane": 3.33}, "birefringence_at_long_wavelengths": 0.875, "birefringence_at_589_nm": 1.724, "abbe_number": null, "onset_of_direct_absorption_at_1_per_μm_eV": 2.23, "onset_above_band_gap_eV": 0.0, "onset_of_direct_absorption_at_10_per_μm_eV": 2.34, "direct_absorption_at_589_nm_per_μm": 0, "efficiency_of_an_ideal_solar_cell_0.5_μm_thick_by_direct_absorption_percent": 17.8}, "structure": {"cell": {"a": 12.081, "b": 6.543, "c": 6.919, "beta": 106.14}, "sites": [["C", "4i", 0.094, 0, 0.3464], ["C", "4i", 0.2034, 0, 0.4797], ["C", "4i", 0.3116, 0, 0.442], ["C", "4i", 0.3333, 0, 0.7752], ["C", "4i", 0.3933, 0, 0.6292], ["H", "4i", 0.0842, 0, 0.186], ["H", "4i", 0.3246, 0, 0.2938], ["H", "4i", 0.3661, 0, 0.9367], ["H", "4i", 0.4858, 0, 0.6611], ["B", "4i", 0.1201, 0, 0.7804], ["N", "4i", 0.0031, 0, 0.6012], ["N", "4i", 0.2192, 0, 0.6853], ["F", "8j", 0.1195, 0.1729, 0.8965]], "relaxed_in": "r²SCAN+rVV10", "starting_structure": "a measured one from the Crystallography Open Database"}, "ground_state": {"method": "r²SCAN+rVV10", "program": "dft", "energy_above_hull_meV_per_atom": 237, "magnetic_order": "none"}, "notes_on_the_results": {"notes": ["Every transition is moved up by 0.59 eV, which makes the least direct gap 2.23 eV, as in HSE06. That is also its band gap.", "The transition across r²SCAN+rVV10's least direct gap, at the zone-boundary point k = (1, 0, −0.5), is allowed: its Kane energy 2|p|²/m is 1.86 eV, as a mean over polarisations.", "Some polarisation reaches 1 per μm at 2.23 eV, and at 3.33 eV all of them do, a spread of 1.09 eV. The first polarisation lies nearly perpendicular to the bc plane and the last at 8° from c, 78° apart.", "Up to 9 eV, the mean ε₂, smoothed by 0.1 eV, has 7 peaks, of which the lowest in energy and the most prominent are 5.6 at 2.9 eV, 2.4 at 4.9 eV, 2.3 at 7.4 eV and 1.8 at 8.7 eV.", "The mean index rises by 0.2739 from 656 to 486 nm, for an Abbe number of 5.1, which doesn't count, since the crystal absorbs at or near those wavelengths.", "Sunlight (AM1.5G) offers 10.0 mA/cm² above the band gap of 2.23 eV, of which a film 500 nm thick on a mirror, with no reflection at its front, absorbs 10.0. With only the radiative loss of a perfect absorber with that gap, a film's efficiency would be 17.8%.", "The remaining notes are on the crystal's structure and ground state.", "In our tests on crystals of molecules, so narrow a gap in r²SCAN+rVV10 was typically 25 to 40% narrower than HSE06's, which may itself be too narrow."]}, "run_times": {"this_property": ["HSE06 single point with band energies (28 atoms, 48 k-points, bands at 3 k-points): 20 s on 16 vCPUs (AMD EPYC).", "r²SCAN+rVV10 single point with independent-particle optics (28 atoms, 72 k-points, 36-point k-mesh for the optics, 117 bands, k·p interpolation between the k-points): 17 s on 16 vCPUs (AMD EPYC).", "r²SCAN+rVV10 single point with independent-particle optics (28 atoms, 72 k-points, 1 k-point for the optics, 37 empty bands): 14 s on 16 vCPUs (AMD EPYC).", "Together these used 14 vCPU-minutes."]}}